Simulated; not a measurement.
{"formula": "SrBi4S7", "space_group": "Cm", "property": "refractive index and optical absorption", "method": {"name": "r²SCAN with spin–orbit coupling, by independent particles, with the shift that would give HSE06's gap without the coupling, and without excitons, local fields or phonons", "program": "dft", "known_error": "In our tests it missed 15 measured gaps of compounds of Tl, Pb or Bi by 0.4 eV on average, mostly too low, and eight refractive indices were 4% too high."}, "notes": ["Each transition is smeared by 0.1 eV, which limits how well an onset is placed.", "The remaining notes are on the crystal's structure and ground state.", "Without spin–orbit coupling, the gap in r²SCAN+rVV10 of a compound of Pb, Bi or Po can be far wider than the real one, as it is in PbTe and Bi₂Te₃.", "With spin–orbit coupling a gap in r²SCAN+rVV10 is usually too narrow, so it needn't be nearer the real one than the gap without."], "caution": "Some of these results are doubtful; see the notes after them.", "values": {"refractive_index_at_long_wavelengths": 3.32, "electronic_permittivity": 11.0, "refractive_index_at_589_nm": 4.09, "refractive_index_at_589_nm_by_polarisation": {"at 43° from c": 3.89, "at 30° from a": 3.97, "along b": 4.4}, "birefringence_at_long_wavelengths": 0.277, "birefringence_at_589_nm": 0.508, "abbe_number": null, "onset_of_direct_absorption_at_1_per_μm_eV": 1.35, "onset_above_band_gap_eV": 0.28, "onset_of_direct_absorption_at_10_per_μm_eV": 2.0, "direct_absorption_at_589_nm_per_μm": 12, "efficiency_of_an_ideal_solar_cell_0.5_μm_thick_by_direct_absorption_percent": 23.1}, "structure": {"cell": {"a": 13.95, "b": 4.025, "c": 11.572, "beta": 102.98}, "sites": [["Sr", "2a", 0, 0, 0], ["Bi", "2a", 0.1485, 0, 0.4674], ["Bi", "2a", 0.2497, 0, 0.8687], ["Bi", "2a", 0.4378, 0, 0.5933], ["Bi", "2a", 0.7695, 0, 0.198], ["S", "2a", 0.0708, 0, 0.6774], ["S", "2a", 0.1468, 0, 0.2313], ["S", "2a", 0.3769, 0, 0.0832], ["S", "2a", 0.5137, 0, 0.4023], ["S", "2a", 0.6483, 0, 0.9776], ["S", "2a", 0.808, 0, 0.4601], ["S", "2a", 0.8453, 0, 0.7809]], "relaxed_in": "r²SCAN+rVV10", "starting_structure": "a calculated one from the Alexandria database"}, "ground_state": {"method": "r²SCAN+rVV10", "program": "dft", "energy_above_hull_meV_per_atom": 36, "magnetic_order": "none"}, "notes_on_the_results": {"notes": ["Every transition is moved up by 0.34 eV, which without the coupling would make the least direct gap 1.81 eV, as in HSE06. The coupling narrows r²SCAN's least direct gap by 0.56 eV, to 0.92 eV, which the shift makes 1.25 eV. It narrows r²SCAN's band gap by 0.56 eV, and the same change turns the 1.62 eV in HSE06 into 1.06 eV.", "Some polarisation reaches 1 per μm at 1.28 eV, and at 1.69 eV all of them do, a spread of 0.41 eV. The first polarisation lies at 18° from a and the last at 49° from c, 72° apart.", "Up to 8 eV, the mean ε₂, smoothed, has a peak of 15 at 3.0 eV.", "Light of 589 nm lies above the direct gap, so the index there is the real part of a complex one, which we haven't tested and which can change fast with the wavelength. The mean index rises by 0.3113 from 656 to 486 nm, for an Abbe number of 9.9, which doesn't count, since the crystal absorbs at or near those wavelengths.", "Sunlight (AM1.5G) offers 45.1 mA/cm² above the band gap of 1.06 eV, of which a film 500 nm thick on a mirror, with no reflection at its front, absorbs 32.8 by direct transitions. With only the radiative loss of a perfect absorber with that gap, a film's efficiency would be 23.1%.", "Without the coupling, by the same functional and shift, absorption would reach 1 per μm at 2.17 eV, which is 0.55 eV above its band gap of 1.62 eV; the spread between polarisations would be 0.45 eV; at 589 nm the absorption would be 0.74 per μm and the index 3.67; a film's efficiency would be 17.4%."]}, "run_times": {"this_property": ["r²SCAN single point, 2 runs (12 atoms): 10 s (36 k-points) and 27 s (144 k-points) on 4 vCPUs (AMD EPYC).", "r²SCAN single point with band energies (12 atoms, 36 k-points, bands at 74 k-points): 19 s on 16 vCPUs (AMD EPYC).", "r²SCAN single point with band energies, 2 runs (12 atoms, 36 k-points): 18 s (bands at 15 k-points) and 21 s (bands at 30 k-points) on 4 vCPUs (AMD EPYC).", "HSE06 single point with band energies (12 atoms, 60 k-points, bands at 4 k-points): 47 s on 16 vCPUs (AMD EPYC).", "r²SCAN+SOC single point with band energies (12 atoms, 36 k-points, with a search for the band edges over many further k-points): 35 s on 16 vCPUs (AMD EPYC).", "r²SCAN+SOC single point with independent-particle optics (12 atoms, 144 k-points, 1,152-point k-mesh for the optics, 126 empty bands): 82 min on 16 vCPUs (AMD EPYC).", "r²SCAN single point with independent-particle optics (12 atoms, 144 k-points, 1,152-point k-mesh for the optics, 63 empty bands): 4.9 min on 16 vCPUs (AMD EPYC).", "r²SCAN single point with independent-particle optics (12 atoms, 60 k-points, 63 empty bands): 10 min on 4 vCPUs (AMD EPYC).", "Together these used 24 vCPU-hours."]}}